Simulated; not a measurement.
{"formula": "TiTaTe4", "space_group": "P2/m", "property": "one free layer's structure and bands, and the energy to peel it off the crystal", "method": {"name": "r²SCAN+rVV10", "program": "dft", "known_error": "In our tests its exfoliation energies lay within the wide scatter of measurements for three crystals and 35% under the one measurement for a fourth, and of gapless layers only graphene has been compared, whose work function it put 0.3 eV too low."}, "notes": ["The layer's values leave out spin–orbit coupling.", "The shortest contact between the crystal's layers is Te–Te.", "The layer was relaxed with about 14 Å of vacuum between its images, keeping its symmetry, and wasn't tested for distortions or unstable vibrations. Its cell is converged to about 0.3% by its stress, with any steps made between relaxations in fixed cells.", "The space group and the ground state are the bulk crystal's, as are the sizes of the errors in the later notes, though their warnings about the method hold for the layer too."], "structure": {"free_layer": {"layer_group_in_its_standard_setting": "p2/m11", "cell": {"a": 3.733, "b": 6.482, "gamma": 90.0}, "columns": ["element", "x", "y", "height_Å"], "atoms": [["Ti", 0.0, 0.0, 0.0], ["Ta", 0.5, 0.5, 0.0], ["Te", 0.0, 0.33, -1.76], ["Te", 0.5, 0.8352, -1.742], ["Te", 0.5, 0.1648, 1.742], ["Te", 0.0, 0.67, 1.76]], "relaxed_in": "r²SCAN+rVV10"}, "bulk_crystal": {"cell": {"a": 6.492, "b": 3.742, "c": 6.769, "beta": 89.92}, "sites": [["Ti", "1a", 0, 0, 0], ["Ta", "1e", 0.5, 0.5, 0], ["Te", "2m", 0.331, 0, 0.7404], ["Te", "2n", 0.1643, 0.5, 0.256]], "relaxed_in": "r²SCAN+rVV10", "starting_structure": "a calculated one from the Alexandria database"}}, "values": {"exfoliation_energy_meV_per_Å2": 22.9, "exfoliation_energy_meV_per_atom": 93, "layer_band_gap_eV": 0.0, "layer_states_at_fermi_level_per_eV_per_atom": 0.51, "layer_work_function_eV": 4.65, "layer_magnetic_order": "none", "layer_thickness_between_outermost_nuclei_Å": 3.52, "layer_strain_when_freed_percent": -0.2, "layer_spacing_in_the_crystal_Å": 6.77, "shortest_contact_between_layers_Å": 3.92}, "ground_state": {"method": "r²SCAN+rVV10", "program": "dft", "energy_above_hull_meV_per_atom": 16, "magnetic_order": "none"}, "run_times": {"this_property": ["r²SCAN+rVV10 single point, 11 runs (6 atoms): from 20 s (135 k-points, spin-polarised, cell with vacuum) to 65 s (1,350 k-points) on 16 vCPUs (Intel Xeon), summing to 5.3 min.", "r²SCAN+rVV10 single point, 2 runs (6 atoms, 135 k-points, cell with vacuum): 25 to 28 s each on 4 vCPUs (Intel Xeon).", "r²SCAN+rVV10 relaxation in a fixed cell, 4 runs (6 atoms, 135 k-points, cell with vacuum): from 10 s (4 steps) to 16 s (5 steps) on 16 vCPUs (Intel Xeon), summing to 49 s.", "r²SCAN+rVV10 single point with band energies (6 atoms, 135 k-points, bands at 176 k-points, cell with vacuum): 31 s on 16 vCPUs (Intel Xeon).", "Together these used 1.8 vCPU-hours."]}}